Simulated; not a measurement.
{"formula": "RuGe", "space_group": "P2_13", "property": "shifts of the vibrations at Γ with pressure", "method": {"name": "harmonic modes at Γ, from force constants by perturbation theory in r²SCAN, in cells with 1% less and more volume, with the shape and atoms relaxed", "program": "The DFT code, with our own scripts for the modes and their slopes", "known_error": "In our tests on 14 insulators without moments, half of 62 measured slopes, all under 10 cm⁻¹ per GPa, were met within 0.4, and nine in ten within 1.1."}, "notes": ["A Grüneisen parameter is −d ln ν/d ln V, and a slope is that times the frequency over the bulk modulus, both at zero pressure and 0 K.", "In our tests, two codes' Grüneisen parameters differed by up to 0.15 for lines above 170 cm⁻¹, and mostly by up to 0.4 for those from 90 to 150, and none under 90 was compared. For a line near 90 cm⁻¹ that pressure softens fast, they were −5.9 and −4.4.", "Polar modes are taken at their transverse frequencies.", "The remaining notes are on the crystal's structure and ground state.", "In an intermetallic compound, boride, carbide or silicide of a transition metal, the gap in r²SCAN can be too wide as well as too narrow."], "caution": "The crystal's structure or ground state is in some doubt; see the notes after the results.", "values": {"highest_mode_slope_cm-1_per_GPa": 1.9, "highest_mode_gruneisen_parameter": 1.21, "least_gruneisen_parameter_of_modes_from_50_cm-1": 0.7, "modes": [{"frequency_cm-1": 121, "symmetry": "E", "allowed_in": "Raman", "gruneisen_parameter": 1.0, "slope_cm-1_per_GPa": 0.7, "kinetic_energy_and_motion": "Ge 67%, Ru 33%"}, {"frequency_cm-1": 138, "symmetry": "T", "allowed_in": "Raman and infrared", "gruneisen_parameter": 1.7, "slope_cm-1_per_GPa": 1.2, "kinetic_energy_and_motion": "Ge 53%, Ru 47%"}, {"frequency_cm-1": 159, "symmetry": "A", "allowed_in": "Raman", "gruneisen_parameter": 0.7, "slope_cm-1_per_GPa": 0.6, "kinetic_energy_and_motion": "Ru 96%"}, {"frequency_cm-1": 188, "symmetry": "T", "allowed_in": "Raman and infrared", "gruneisen_parameter": 1.14, "slope_cm-1_per_GPa": 1.2, "kinetic_energy_and_motion": "Ge 87%"}, {"frequency_cm-1": 226, "symmetry": "T", "allowed_in": "Raman and infrared", "gruneisen_parameter": 1.55, "slope_cm-1_per_GPa": 1.9, "kinetic_energy_and_motion": "Ru 66%, Ge 34%; stretches Ru–Ge"}, {"frequency_cm-1": 228, "symmetry": "E", "allowed_in": "Raman", "gruneisen_parameter": 1.49, "slope_cm-1_per_GPa": 1.8, "kinetic_energy_and_motion": "Ru 67%, Ge 33%"}, {"frequency_cm-1": 248, "symmetry": "A", "allowed_in": "Raman", "gruneisen_parameter": 0.95, "slope_cm-1_per_GPa": 1.3, "kinetic_energy_and_motion": "Ge 96%; stretches Ru–Ge"}, {"frequency_cm-1": 250, "symmetry": "T", "allowed_in": "Raman and infrared", "gruneisen_parameter": 1.4, "slope_cm-1_per_GPa": 1.9, "kinetic_energy_and_motion": "Ru 89%"}, {"frequency_cm-1": 299, "symmetry": "T", "allowed_in": "Raman and infrared", "gruneisen_parameter": 1.21, "slope_cm-1_per_GPa": 1.9, "kinetic_energy_and_motion": "Ge 73%, Ru 27%; stretches Ru–Ge"}], "bulk_modulus_GPa": 186}, "structure": {"cell": {"a": 4.854}, "sites": [["Ru", "4a", 0.3727, 0.3727, 0.3727], ["Ge", "4a", 0.6639, 0.6639, 0.6639]], "relaxed_in": "r²SCAN", "starting_structure": "a calculated one from the Materials Project"}, "ground_state": {"method": "r²SCAN", "program": "dft", "energy_above_hull_meV_per_atom": 7, "magnetic_order": "none"}, "notes_on_the_results": {"notes": ["A separate calculation of its harmonic spectrum, by frozen waves, found no imaginary mode at its own wavevectors.", "The remaining notes are on the crystal's structure and ground state.", "Learned potentials relaxed some other structures of this formula and put them higher, and DFT didn't calculate them, so one may still be lower."]}, "run_times": {"this_property": ["r²SCAN relaxation in a fixed cell, 3 runs (8 atoms, 432 k-points): from 9 s (1 step) to 13 s (3 steps) on 4 vCPUs (AMD EPYC), summing to 35 s.", "r²SCAN DFPT Γ-point phonons with their ground state, 3 runs (8 atoms, 432 k-points): 22 to 26 s each on 16 vCPUs (AMD EPYC), summing to 70 s.", "Together these used 21 vCPU-minutes."]}}